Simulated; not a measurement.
{"material": "amorphous SiO₂/largely crystalline HfO₂ with an oxide layer of 50% Ba and 50% Ga", "family": "dipole layers between amorphous silica and largely crystalline hafnia", "design": {"dopant": "Ga", "codopant": "Ba", "share": 50}, "added_cations_1e14_per_cm2": {"Ba": 3.63, "Ga": 3.63}, "method": "Learned potentials made this structure. NEP89 quenched the two films, and PET-MAD relaxed them, and then, with every mass set to 25 u, melted the middle of the stack at 5000 K, held it at 3200 K for 4.5 ps, cooled it to 1400 K in 9 ps and then to 100 K, and relaxed it. r²SCAN at 500 eV (PAW, Γ point, dipole correction) then relaxed it for up to 12 steps, towards 0.12 eV/Å. Atoms tagged 0 stayed where the potentials put them, and those tagged 2 moved as one body. The undoped stacks' and crystalline oxides' values were calculated beforehand in the DFT code, with the same PAW files. A threshold shift is the vacuum step of a blank, which is the same stack with a layer of HfO₂, less this stack's.", "check_against_measurements": "This method missed its check: for six elements, differences between mean shifts were 0.32 V off, where 0.25 was allowed and predicting no change gives 0.44. That supports a large change's direction, and not its size. The other quantities are unchecked. No measured shift was compared for Ba. No measured shift was compared for Ga.", "limits": "There is no silicon channel, gate metal or fixed charge, and the layer was put at the interface by hand. The potentials have no explicit long-range electrostatics. PET-MAD's energies favour large dipoles more than r²SCAN's do, so it probably exaggerates differences between layers. The slab's free faces can set its gap. The melt's height is fixed by an assumed volume for each oxide, which the added thickness mostly repeats.", "note": "This is one small glass. Its step scatters from glass to glass by 0.6 to 1.2 V, depending on the layer, so only the mean of many is a prediction. A state's shares are as the DFT code divides it among the atoms, and another division would give other shares.", "zero_of_the_shifts": "The blank only adds HfO₂ to HfO₂, which should shift nothing, yet its vacuum step lies 0.26 ± 0.05 V from that of the stack with no layer, for an unknown cause. So the zero of these shifts is unsure by about that much, and those from the blank were mostly more negative than the measured ones.", "threshold_shift_of_all_cells_V": {"mean": -0.695, "standard_error": 0.082, "cells": 128, "mean_from_the_stack_with_no_layer": -0.43}, "r2SCAN": {"vacuum_step_hafnia_less_silica_eV": 0.072, "slab_gap_eV": 4.019, "highest_filled_state_shares": {"Si": 0.0, "O": 0.95, "Hf": 0.05, "Ba": 0.0, "Ga": 0.0}, "lowest_empty_state_shares": {"Si": 0.24, "O": 0.66, "Hf": 0.01, "Ba": 0.06, "Ga": 0.03}, "threshold_shift_V": -2.047, "largest_force_left_eV_per_angstrom": 1.207, "dopants": {"Ba": {"effective_coordination_number": 4.58, "oxygen_bond_angstrom": 2.654, "share_of_its_oxygens_on_Si": 0.81, "share_of_its_oxygens_on_Hf": 0.19}, "Ga": {"effective_coordination_number": 4.25, "oxygen_bond_angstrom": 1.862, "share_of_its_oxygens_on_Si": 0.43, "share_of_its_oxygens_on_Hf": 0.5}}, "Si_O_Si_bridges": 42, "oxygens_on_one_Si": 12, "O_O_bonds": 0}, "structure_from_the_learned_potentials": {"cell_angstrom": [10.5, 10.5, 29.0], "elements": "Si Si O O O Si O Si Si O O Si O O Si O O O O O O Si O O Si Si Si Si O O O Si O O O O Si O Si O O O O O Si O O O Si O O Si O Si O O Si O O O Si O Si O O O O O Si O Si O O O O Hf O Hf O Hf O O Hf O Hf Hf O O Hf O O O Hf O Hf O Hf O O O Hf O Hf O Hf Hf O Hf O O O O O O O O O O O O Hf O O O O Hf Hf O O Hf O O O Hf Hf Hf O Hf O O Hf O O O O O O Ba Ba Ga Ba Ga Ba Ga O Ga O O O O O O", "tags": "011011000100011110110110101111011001110111111100100100111010000011000100212111112222122221121212211111221112212111212121221212121222212221112211111111111111111111", "positions_angstrom": [[5.265, 9.789, 6.236], [7.477, 5.81, 9.309], [1.425, 8.724, 10.501], [4.364, 3.748, 6.641], [8.557, 5.29, 10.401], [4.737, 2.83, 12.435], [2.082, 4.79, 7.292], [4.171, 7.804, 8.25], [0.012, 1.104, 6.963], [3.414, 9.672, 12.052], [4.382, 6.175, 7.969], [0.307, 8.926, 5.972], [2.952, 1.602, 7.446], [1.452, 4.682, 13.498], [0.079, 7.896, 10.928], [9.434, 5.118, 13.45], [4.718, 6.911, 12.082], [5.263, 8.869, 7.614], [0.075, 3.887, 11.428], [10.155, 8.081, 12.413], [6.665, 4.502, 8.762], [2.878, 9.405, 10.55], [1.824, 2.936, 9.196], [0.81, 10.486, 6.075], [9.522, 1.948, 15.128], [8.231, 9.89, 6.209], [1.374, 0.009, 15.529], [6.236, 7.201, 11.786], [5.662, 2.379, 15.779], [3.543, 1.709, 12.361], [0.596, 0.721, 8.461], [7.905, 5.457, 13.898], [0.489, 6.322, 10.517], [3.448, 6.298, 5.6], [4.139, 8.991, 5.31], [10.227, 2.593, 13.778], [3.282, 0.323, 13.241], [7.416, 2.258, 10.193], [2.056, 1.378, 8.779], [6.71, 8.714, 12.103], [9.397, 8.333, 9.787], [1.522, 8.998, 16.114], [6.561, 6.877, 10.13], [8.062, 6.482, 15.163], [10.111, 4.951, 10.3], [6.052, 2.155, 13.108], [1.498, 8.148, 5.181], [10.365, 4.466, 8.768], [0.053, 3.997, 13.076], [6.758, 9.815, 5.55], [2.825, 8.132, 7.391], [6.237, 3.156, 9.687], [8.307, 6.558, 8.061], [2.994, 7.885, 5.784], [3.869, 8.318, 9.759], [2.815, 0.35, 9.771], [6.701, 2.568, 14.565], [8.932, 0.849, 6.6], [1.815, 0.118, 13.917], [9.318, 9.075, 5.282], [3.603, 5.219, 6.861], [0.397, 2.699, 6.853], [4.455, 2.186, 7.248], [5.073, 0.924, 6.411], [5.139, 3.472, 10.946], [4.162, 4.062, 13.291], [5.297, 2.321, 8.647], [10.45, 8.149, 7.39], [1.056, 3.74, 7.962], [4.323, 0.338, 14.481], [9.045, 8.014, 8.22], [8.076, 9.159, 7.642], [2.146, 5.746, 23.759], [5.663, 9.888, 20.138], [9.142, 5.746, 23.756], [9.163, 8.651, 18.655], [0.267, 9.926, 18.286], [3.768, 6.038, 19.689], [4.122, 2.078, 17.925], [7.366, 0.853, 19.666], [9.135, 2.936, 23.815], [2.141, 0.495, 23.765], [0.393, 1.787, 23.393], [0.397, 0.534, 21.81], [9.235, 3.305, 18.301], [9.148, 9.625, 22.296], [9.147, 0.497, 23.767], [0.392, 3.26, 22.007], [3.894, 7.036, 23.392], [7.967, 1.506, 14.681], [2.816, 3.352, 16.026], [5.644, 8.186, 23.819], [7.47, 5.985, 19.718], [5.639, 0.495, 23.752], [2.01, 8.693, 18.318], [7.402, 0.528, 21.809], [2.145, 4.373, 22.288], [9.156, 1.894, 19.87], [0.444, 2.169, 18.161], [3.949, 9.78, 18.188], [5.691, 3.465, 18.308], [5.609, 7.125, 19.694], [9.139, 4.371, 22.29], [7.38, 5.782, 21.81], [0.399, 5.997, 19.643], [3.956, 0.753, 19.631], [2.282, 1.948, 19.795], [5.637, 4.376, 22.292], [2.146, 2.938, 23.816], [9.148, 7.188, 20.055], [2.144, 8.188, 23.818], [5.618, 1.947, 19.886], [2.14, 9.902, 20.069], [7.384, 2.29, 18.155], [7.398, 8.506, 22.007], [7.649, 4.82, 18.007], [5.639, 5.744, 23.77], [9.087, 9.9, 20.212], [3.882, 0.526, 21.804], [0.486, 4.668, 18.111], [5.645, 9.617, 22.288], [5.636, 2.936, 23.816], [2.083, 7.221, 19.857], [3.895, 8.502, 21.999], [7.38, 9.876, 18.173], [3.889, 1.786, 23.386], [2.141, 3.351, 18.28], [3.891, 3.25, 21.991], [5.815, 4.605, 20.049], [7.393, 7.035, 23.394], [0.397, 8.506, 21.997], [0.398, 5.783, 21.805], [7.386, 3.256, 21.997], [0.449, 0.846, 19.694], [0.397, 7.04, 23.388], [2.146, 9.624, 22.29], [3.898, 5.779, 21.808], [5.658, 8.648, 18.376], [7.592, 7.366, 18.046], [2.313, 0.89, 16.464], [7.39, 1.789, 23.388], [9.149, 8.186, 23.819], [2.071, 4.652, 20.143], [9.147, 4.629, 20.099], [5.666, 7.879, 16.372], [7.222, 4.09, 14.41], [3.818, 4.566, 18.374], [0.497, 7.131, 14.751], [6.596, 9.464, 14.573], [3.887, 1.739, 16.035], [7.537, 10.341, 10.4], [2.945, 4.475, 14.637], [3.114, 5.484, 11.243], [7.092, 6.156, 16.689], [5.54, 5.187, 16.655], [4.303, 6.547, 16.371], [0.271, 7.432, 18.075], [3.606, 7.263, 17.937], [3.036, 6.226, 15.138], [10.302, 0.552, 15.466], [7.141, 6.149, 12.682], [9.356, 3.047, 16.258]]}, "structure_after_r2SCAN": {"cell_angstrom": [10.5, 10.5, 29.0], "elements": "Si Si O O O Si O Si Si O O Si O O Si O O O O O O Si O O Si Si Si Si O O O Si O O O O Si O Si O O O O O Si O O O Si O O Si O Si O O Si O O O Si O Si O O O O O Si O Si O O O O Hf O Hf O Hf O O Hf O Hf Hf O O Hf O O O Hf O Hf O Hf O O O Hf O Hf O Hf Hf O Hf O O O O O O O O O O O O Hf O O O O Hf Hf O O Hf O O O Hf Hf Hf O Hf O O Hf O O O O O O Ba Ba Ga Ba Ga Ba Ga O Ga O O O O O O", "tags": "011011000100011110110110101111011001110111111100100100111010000011000100212111112222122221121212211111221112212111212121221212121222212221112211111111111111111111", "positions_angstrom": [[5.265, 9.789, 6.236], [7.481, 5.806, 9.276], [1.453, 8.668, 10.471], [4.364, 3.748, 6.641], [8.574, 5.314, 10.36], [4.641, 2.871, 12.212], [2.082, 4.79, 7.292], [4.171, 7.804, 8.25], [0.012, 1.104, 6.963], [3.371, 9.74, 11.992], [4.382, 6.175, 7.969], [0.307, 8.926, 5.972], [2.952, 1.602, 7.446], [1.428, 4.428, 13.331], [0.097, 7.838, 10.93], [9.472, 4.996, 13.265], [5.208, 7.655, 12.378], [5.263, 8.869, 7.614], [-0.004, 3.699, 11.25], [10.263, 8.12, 12.428], [6.665, 4.502, 8.762], [2.865, 9.405, 10.49], [1.812, 2.922, 9.193], [0.81, 10.486, 6.075], [9.354, 1.877, 14.839], [8.231, 9.89, 6.209], [1.2, 0.018, 15.225], [6.645, 7.532, 11.6], [5.539, 2.489, 15.502], [3.364, 1.843, 12.108], [0.596, 0.721, 8.461], [7.954, 5.425, 13.63], [0.544, 6.249, 10.62], [3.448, 6.298, 5.6], [4.139, 8.991, 5.31], [10.04, 2.38, 13.406], [3.062, 0.5, 13.017], [7.426, 2.255, 10.209], [2.056, 1.378, 8.779], [7.346, 8.989, 11.632], [9.465, 8.261, 9.785], [1.466, 8.988, 15.682], [6.506, 6.867, 10.049], [8.121, 6.366, 14.94], [10.123, 4.939, 10.281], [5.884, 2.049, 12.871], [1.498, 8.148, 5.181], [10.365, 4.466, 8.768], [0.025, 3.832, 12.874], [6.758, 9.815, 5.55], [2.825, 8.132, 7.391], [6.257, 3.145, 9.649], [8.307, 6.558, 8.061], [2.994, 7.885, 5.784], [3.868, 8.279, 9.779], [2.818, 0.329, 9.726], [6.57, 2.582, 14.278], [8.932, 0.849, 6.6], [1.572, 0.316, 13.605], [9.318, 9.075, 5.282], [3.603, 5.219, 6.861], [0.397, 2.699, 6.853], [4.455, 2.186, 7.248], [5.073, 0.924, 6.411], [5.134, 3.598, 10.83], [4.209, 4.099, 13.154], [5.297, 2.321, 8.647], [10.45, 8.149, 7.39], [1.056, 3.74, 7.962], [4.058, 0.52, 14.286], [9.045, 8.014, 8.22], [8.076, 9.159, 7.642], [2.101, 5.831, 23.334], [5.614, 9.965, 19.707], [9.097, 5.83, 23.331], [9.106, 8.733, 18.244], [0.222, 9.985, 17.876], [3.705, 6.113, 19.257], [4.04, 2.096, 17.585], [7.318, 0.928, 19.262], [9.09, 3.021, 23.39], [2.096, 0.58, 23.34], [0.348, 1.872, 22.968], [0.352, 0.618, 21.385], [9.154, 3.373, 17.926], [9.103, 9.71, 21.871], [9.102, 0.582, 23.342], [0.347, 3.345, 21.582], [3.849, 7.12, 22.966], [7.803, 1.463, 14.37], [2.67, 3.362, 15.806], [5.598, 8.27, 23.394], [7.404, 6.055, 19.314], [5.594, 0.58, 23.327], [1.975, 8.773, 17.904], [7.356, 0.613, 21.384], [2.1, 4.458, 21.863], [9.093, 1.985, 19.482], [0.367, 2.27, 17.79], [3.913, 9.81, 17.757], [5.631, 3.501, 17.92], [5.52, 7.204, 19.225], [9.094, 4.456, 21.865], [7.335, 5.867, 21.384], [0.334, 6.091, 19.224], [3.894, 0.798, 19.239], [2.216, 2.012, 19.428], [5.592, 4.46, 21.867], [2.101, 3.022, 23.391], [9.093, 7.277, 19.635], [2.099, 8.272, 23.392], [5.568, 2.024, 19.489], [2.107, 9.98, 19.639], [7.337, 2.332, 17.744], [7.353, 8.591, 21.582], [7.522, 4.858, 17.611], [5.594, 5.828, 23.345], [9.046, 9.993, 19.785], [3.837, 0.611, 21.379], [0.427, 4.778, 17.659], [5.599, 9.702, 21.863], [5.591, 3.02, 23.391], [2.022, 7.315, 19.437], [3.85, 8.587, 21.574], [7.346, 9.943, 17.773], [3.844, 1.871, 22.96], [2.061, 3.434, 17.955], [3.846, 3.335, 21.566], [5.771, 4.691, 19.642], [7.348, 7.12, 22.968], [0.352, 8.591, 21.572], [0.353, 5.868, 21.379], [7.341, 3.34, 21.572], [0.387, 0.914, 19.287], [0.352, 7.124, 22.962], [2.1, 9.708, 21.865], [3.853, 5.864, 21.383], [5.656, 8.747, 17.959], [7.526, 7.427, 17.645], [2.123, 0.889, 16.188], [7.344, 1.874, 22.962], [9.104, 8.27, 23.394], [1.996, 4.743, 19.712], [9.097, 4.719, 19.658], [5.6, 7.932, 15.962], [7.124, 4.071, 13.951], [3.788, 4.6, 17.998], [0.36, 6.835, 14.928], [6.034, 9.431, 13.949], [3.72, 1.744, 15.782], [8.797, 11.012, 11.275], [2.916, 4.434, 14.428], [3.417, 6.172, 11.726], [6.969, 6.208, 16.329], [5.425, 5.254, 16.19], [4.229, 6.635, 15.911], [0.198, 7.494, 17.632], [3.432, 7.251, 17.442], [3.041, 6.27, 14.572], [10.103, 0.485, 15.22], [7.4, 6.327, 12.439], [9.268, 3.086, 15.851]]}, "run_times": ["melt and quench of 2 cells with the learned potential PET-MAD, 64 runs (162 atoms): 2,363 to 5,085 s each on 4 vCPUs (AMD EPYC, Intel Xeon).", "r²SCAN relaxation, 128 runs (162 atoms): 105 to 721 s each on 16 vCPUs (AMD EPYC, Intel Xeon).", "HSE06 single point, 4 runs (162 atoms): 420 to 1,134 s each on 16 vCPUs (AMD EPYC, Intel Xeon)."]}